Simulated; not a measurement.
{"formula": "Sr6Au5Bi", "space_group": "Cmmm", "property": "plasma frequency and Fermi velocity", "method": {"name": "r²SCAN", "program": "The DFT code and BoltzTraP2 26.3.1", "known_error": "In our tests on 28 metals, its plasma frequencies missed the measured ones by 13% in the median and were mostly too high, most of all in the magnets Fe and FeSn, at 1.7 and 2.6 times the measured."}, "notes": ["BoltzTraP2 interpolated the bands from 1785 irreducible k-points. The sums over the Fermi surface are at 300 K, without spin–orbit coupling. The plasma frequency is Drude's, unscreened. All electrons are taken to have one mean free path λ, which isn't calculated. Correlations that make electrons heavier are left out."], "structure": {"cell": {"a": 5.441, "b": 16.456, "c": 7.784}, "sites": [["Sr", "4k", 0, 0, 0.2397], ["Sr", "8n", 0, 0.3303, 0.2445], ["Au", "2b", 0.5, 0, 0], ["Au", "4i", 0, 0.1658, 0], ["Au", "4j", 0, 0.171, 0.5], ["Bi", "2c", 0.5, 0, 0.5]], "relaxed_in": "r²SCAN", "starting_structure": "a calculated one from the Alexandria database"}, "values": {"plasma_frequency_eV": 3.24, "rms_fermi_velocity_1e5_m_per_s": 4.6, "resistivity_times_mean_free_path_1e-16_ohm_m2": 23.5, "lowest_plasma_frequency_eV": 2.81, "highest_plasma_frequency_eV": 3.57, "resistivity_times_mean_free_path_along_best_axis_1e-16_ohm_m2": 19.4, "resistivity_times_mean_free_path_along_worst_axis_1e-16_ohm_m2": 30.7}, "ground_state": {"method": "r²SCAN", "program": "dft", "energy_above_hull_meV_per_atom": 74, "magnetic_order": "none"}, "notes_on_the_results": {"notes": ["The plasma frequency is 3.57 eV along c, 3.28 along a and 2.81 along b, with a root mean square of 3.24. On their own k-mesh, these sums have 0.55 states per eV and atom at the Fermi level.", "The resistivity times λ is 19.4 × 10⁻¹⁶ Ω m² along c, 22.9 along a and 30.7 along b, with a harmonic mean of 23.5."]}, "run_times": {"this_property": ["r²SCAN single point with band energies, 10 runs (12 atoms, 144 k-points): from 14 s (bands at 116 k-points) to 99 s (bands at 707 k-points) on 16 vCPUs, summing to 6.6 min.", "BoltzTraP2, band interpolation and Boltzmann transport, 5 runs (12 atoms, 5 bands): from 3 s (45 irreducible k-points) to 17 s (1,785 irreducible k-points) on 4 vCPUs (AMD EPYC), summing to 32 s.", "Together these used 1.8 vCPU-hours."]}}